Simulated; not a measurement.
{"formula": "Nd2Co15Ga2", "space_group": "R-3m", "property": "electric field gradients and quadrupole couplings", "method": {"name": "r²SCAN", "program": "our DFT code", "known_error": "In our tests on 74 crystals, none a known magnet or with a U, 83 quadrupole couplings lay typically 10% from the measured ones, but small ones can be far off, and in four salts with nearly degenerate d orbitals Fe's Mössbauer splittings were mostly 1.6 to 3 times too large."}, "notes": ["The gradients are for atoms at rest. Vzz is the tensor's principal value of largest size. A coupling is the size of eQVzz/h, for the isotope's tabulated quadrupole moment Q (Stone, IAEA, INDC(NDS)-0833, 2021). A site's number counts its element's sites in the structure's order.", "The gradients are those of the magnetic state, whose order, uneven filling of the orbitals or slight distortion can give a site a gradient or an asymmetry that the structure's symmetry forbids. Where it makes a site's atoms differ, the largest is given. An NQR line leaves out the hyperfine field of that order, which would split it.", "In our tests on five metals of lanthanides with 4f in the core, each relaxed in both codes, our DFT code's and VASP's gradients at atoms other than the lanthanide and Pt differed by up to a quarter, and small ones and their asymmetries by more.", "Any hyperfine field from the 4f moments of Nd is left out.", "The remaining notes are on the crystal's structure and ground state.", "Nd is calculated as trivalent, with its 4f electrons held in the core, so their moment and levels are left out. Its PAW file is pslibrary's, regenerated with an added f projector that was set by agreement with VASP.", "r²SCAN puts the magnetic metals Cr, Fe and Co too low in energy beside many of their compounds, so one that has been made can seem unstable, most of all where that element is among its competing phases.", "r²SCAN can give a metal moments that are too large, or that the real one lacks, and can choose the wrong order."], "caution": "Some of these results are doubtful; see the notes after them.", "values": {"sites": {"Nd": {"Vzz_1e21_V_per_m2": null}, "Co1": {"Vzz_1e21_V_per_m2": 4.89, "asymmetry": 0.62, "isotope": "59Co", "quadrupole_coupling_size_MHz": 49.6, "highest_NQR_line_MHz": 10.2}, "Co2": {"Vzz_1e21_V_per_m2": -3.78, "asymmetry": 0.06, "isotope": "59Co", "quadrupole_coupling_size_MHz": 38.4, "highest_NQR_line_MHz": 8.23}, "Co3": {"Vzz_1e21_V_per_m2": 3.96, "asymmetry": 0.33, "isotope": "59Co", "quadrupole_coupling_size_MHz": 40.2, "highest_NQR_line_MHz": 8.51}, "Ga": {"Vzz_1e21_V_per_m2": 1.69, "asymmetry": 0.0, "Vzz_axis": "along c (towards a neighbouring Ga)", "isotope": "69Ga", "quadrupole_coupling_size_MHz": 6.98, "highest_NQR_line_MHz": 3.49}}}, "structure": {"cell": {"a": 8.408, "c": 12.302}, "sites": [["Nd", "6c", 0, 0, 0.3516], ["Co", "9d", 0.5, 0, 0.5], ["Co", "18f", 0.2833, 0, 0], ["Co", "18h", 0.1671, 0.8329, 0.1825], ["Ga", "6c", 0, 0, 0.1045]], "relaxed_in": "r²SCAN", "starting_structure": "a calculated one from the Materials Project"}, "ground_state": {"method": "r²SCAN", "program": "our DFT code", "energy_above_hull_meV_per_atom": 105, "magnetic_order_without_4f_moments": "ferromagnetic"}, "notes_on_the_results": {"notes": ["In 10²¹ V/m², Vzz comes out as +5.54 (asymmetry 0.00) at Nd. That isn't given as a value, since the 4f electrons are frozen as a round shell, which leaves out their own gradient.", "At Ga, a coarser mesh of k-points changes the gradient by 6%.", "By Löwdin's projections, Ga's p orbital along the axis of Vzz holds 0.87 electrons, and the two across it 0.94 each on average. These counts move charge from anions to cations, so they compare only between sites with like neighbours, and to about 0.03 electron. In our tests an imbalance of under 0.2 electron followed the gradient poorly.", "At Co1, Co2 and Co3, a coarser mesh of k-points may change the gradient by up to a quarter, or by 0.04 × 10²¹ V/m² where it is small."]}, "run_times": {"this_property": ["Our DFT code, r²SCAN single point with electric field gradients, 2 runs (19 atoms, spin-polarised): 64 s (400 k-points) and 2.1 min (864 k-points) on 16 vCPUs (AMD EPYC).", "Our DFT code, r²SCAN single point (19 atoms, 400 k-points, spin-polarised): 81 s on 16 vCPUs (AMD EPYC).", "Together these used 72 vCPU-minutes."]}}